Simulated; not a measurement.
{"formula": "HfVAl6", "space_group": "P4/mmm", "property": "magnetic moments under pressure", "method": {"name": "r²SCAN, from cells of slightly less and more volume with the shape and atoms relaxed, at 0 K", "program": "dft", "known_error": "In our tests of r²SCAN on three strongly magnetic metals, the net moment's fall with pressure was within 12% of the measured one in two of them, but three times too small in YFe₂, and in 29 crystals whose d ln m/d ln V was 1 or more, another meta-GGA found no magnetic order in half, and typically differed by a factor of two in the rest."}, "notes": ["The values leave out spin–orbit coupling."], "caution": "The crystal's structure or ground state is in some doubt; see the notes after the results.", "values": {"log_moment_slope_with_log_volume": null, "hydrostatic_bulk_modulus_GPa": 121}, "structure": {"cell": {"a": 3.835, "c": 8.558}, "sites": [["Hf", "1a", 0, 0, 0], ["V", "1d", 0.5, 0.5, 0.5], ["Al", "1b", 0, 0, 0.5], ["Al", "1c", 0.5, 0.5, 0], ["Al", "4i", 0, 0.5, 0.261]], "relaxed_in": "r²SCAN", "starting_structure": "a guess, made by putting other elements into a structure that a learned potential had relaxed, and scaling its cell"}, "ground_state": {"method": "r²SCAN", "program": "dft", "energy_above_hull_meV_per_atom": 23, "magnetic_order": "ferromagnetic", "kind_of_order_is_decided_in_this_method": false}, "notes_on_the_results": {"notes": ["With 2% less and more volume (steps of 0.02 in ln V), and the shape and atoms relaxed, in the same magnetic order, the pressure changes by +2.53 and −2.33 GPa, which is a bulk modulus of 121 GPa. Each 1% of volume changes a by 0.33% and c by 0.34%.", "The moments are too weak for a slope, at 0.027 μB per atom. From the squeezed cell to the stretched one, the integral of the spin density's size is 0.018, 0.027 and 0.041 μB per atom.", "The remaining notes are on the crystal's structure and ground state.", "The magnetic order is undecided, since the lowest states are too close to rank with confidence. DFT often gives a metal weak moments that the real one lacks, so this one's may not be real."]}, "run_times": {"this_property": ["r²SCAN relaxation in a fixed cell, 5 runs (8 atoms, 648 k-points, spin-polarised): from 4 s (1 step) to 13 s (3 steps) on 16 vCPUs, summing to 41 s."]}}